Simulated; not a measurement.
{"formula": "SrCd2Br6·8H2O", "space_group": "P2_12_12", "property": "refractive index and optical absorption", "method": {"name": "r²SCAN+rVV10 by independent particles, moved to HSE06's gap, without excitons, local fields, phonons or spin–orbit coupling", "program": "dft", "known_error": "In our tests on 54 crystals with direct gaps over 1.2 eV, it missed the refractive index measured below the gap by 3% on average, while Abbe numbers were about a quarter too high, and absorption near the edge was often only half the measured."}, "notes": ["Local fields would lower the index and the absorption most for light polarised perpendicular to its chains.", "The remaining notes are on the crystal's structure and ground state.", "The gap in r²SCAN+rVV10 is typically 20 to 30% too narrow, by our tests."], "caution": "Some of these results are doubtful; see the notes after them.", "structure": {"cell": {"a": 4.09, "b": 24.381, "c": 8.686}, "sites": [["Sr", "2a", 0, 0, 0.1904], ["Cd", "4c", -0.0164, 0.3033, 0.3563], ["O", "2a", 0, 0, 0.4841], ["O", "2b", 0, 0.5, 0.01], ["O", "4c", 0.0128, 0.9113, 1.0159], ["O", "4c", 0.0017, 0.351, 0.8824], ["O", "4c", -0.0038, 0.5613, 0.7048], ["H", "4c", -0.0982, 0.973, 0.5525], ["H", "4c", -0.001, 0.5993, 0.7445], ["H", "4c", -0.0328, 0.5643, 0.5939], ["H", "4c", -0.0194, 0.5311, 0.08], ["H", "4c", 0.0213, 0.0898, 0.9052], ["H", "4c", 0.2036, 0.6391, 0.933], ["H", "4c", 0.0053, 0.3113, 0.8699], ["H", "4c", 0.1932, 0.8851, 1.0371], ["Br", "4c", 0.0319, 0.5854, 0.3089], ["Br", "4c", -0.0144, 0.2152, 0.847], ["Br", "4c", -0.0193, 0.1876, 0.4215]], "relaxed_in": "r²SCAN+rVV10", "starting_structure": "a calculated one from the Materials Project"}, "values": {"refractive_index_at_long_wavelengths": 1.77, "electronic_permittivity": 3.13, "refractive_index_at_589_nm": 1.8, "refractive_index_at_589_nm_by_polarisation": {"along a": 1.81, "along b": 1.81, "along c": 1.8}, "birefringence_at_long_wavelengths": 0.005, "birefringence_at_589_nm": 0.005, "abbe_number": 32, "onset_of_direct_absorption_at_1_per_μm_eV": 4.57, "onset_above_band_gap_eV": 0.23, "onset_of_direct_absorption_at_10_per_μm_eV": 5.2, "direct_absorption_at_589_nm_per_μm": 0, "efficiency_of_an_ideal_solar_cell_0.5_μm_thick_by_direct_absorption_percent": 0.0}, "ground_state": {"method": "r²SCAN+rVV10", "program": "dft", "energy_above_hull_meV_per_atom": 0, "magnetic_order": "none"}, "notes_on_the_results": {"notes": ["Every transition is moved up by 0.72 eV, which makes the least direct gap 4.47 eV, as in HSE06. The band gap in HSE06 is 4.33 eV, and without phonons nothing is absorbed between the two.", "The transition across r²SCAN+rVV10's least direct gap, at Γ, is allowed: its Kane energy 2|p|²/m is 1.27 eV, as a mean over polarisations (3.2 along a, 0.62 along b and 0.00 along c). That is summed over the 3 transitions within about 0.03 eV of the lowest.", "Some polarisation reaches 1 per μm at 4.49 eV, and at 4.65 eV all of them do, a spread of 0.16 eV. By axis, it is first reached at 4.49 eV along a, 4.65 eV along b and 4.60 eV along c.", "Up to 11 eV, the mean ε₂, smoothed by 0.1 eV, has peaks of 2.3 at 6.7 eV, 3.8 at 7.8 eV and 3.6 at 10.4 eV.", "Spin–orbit coupling, which is left out, narrows the band gap by 0.09 eV, and may move the onsets by as much.", "The onsets share the error of HSE06's gap. In our tests on crystals other than halides to which it gave 4 to 6 eV, HSE06 missed 14 measured band gaps by 0.4 eV on average, nearly always too narrow, and 28 edges of absorption by as much, either way."]}, "run_times": {"this_property": ["HSE06 single point with band energies (66 atoms, 15 k-points, bands at 8 k-points): 69 s on 32 vCPUs (AMD EPYC).", "r²SCAN+rVV10 single point with independent-particle optics (66 atoms, 24 k-points, 12-point k-mesh for the optics, 354 bands, k·p interpolation between the k-points): 88 s on 16 vCPUs (AMD EPYC).", "r²SCAN+rVV10 single point with independent-particle optics (66 atoms, 24 k-points, 1 k-point for the optics, 120 empty bands): 45 s on 16 vCPUs (AMD EPYC).", "Together these used 72 vCPU-minutes."]}}